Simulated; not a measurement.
{"formula": "Ba4MnSb4", "space_group": "P4_2/nmc", "property": "band gap", "method": {"name": "HSE06, without phonons or spin–orbit coupling", "program": "dft", "known_error": "In our tests HSE06 and r²SCAN disagreed on which magnets are half-metals, as on Co₂MnSi and Co₂FeSi, and we have no test of one spin's gap against measurement."}, "notes": ["The run keeps the crystal's symmetry, so it could miss a gap that needs orbitals or charges to order.", "HSE06 exaggerates a metal's splitting of the spins, and can make a half-metal of one that really has no such gap, or no moments.", "The remaining notes are on the crystal's structure and ground state.", "r²SCAN+rVV10 can give a metal moments that are too large, or that the real one lacks, and can choose the wrong order."], "values": {"band_gap_eV": 0.0, "gap_of_one_spin_eV": 1.39}, "structure": {"origin_choice": 2, "cell": {"a": 9.968, "c": 7.176}, "sites": [["Ba", "8g", 0.25, 0.018, 0.5624], ["Mn", "2a", 0.75, 0.25, 0.75], ["Sb", "8g", 0.25, 0.5222, 0.0548]], "relaxed_in": "r²SCAN+rVV10", "starting_structure": "a calculated one from the Alexandria database"}, "ground_state": {"method": "r²SCAN+rVV10", "program": "dft", "energy_above_hull_meV_per_atom": 101, "band_gap_eV": 0.0, "band_gap_with_spin_orbit_eV": 0.0, "magnetic_order": "ferromagnetic"}, "notes_on_the_results": {"notes": ["It is a half-metal in HSE06: the minority spin has a gap of 1.39 eV, with the Fermi level about 0.1 eV above the gap's lower edge.", "In r²SCAN+rVV10 it isn't a half-metal.", "The remaining notes are on the crystal's structure and ground state.", "Spin–orbit coupling takes the ground state's density of states at the Fermi level from 0.49 to 0.61 per eV per atom."]}, "run_times": {"this_property": ["HSE06 single point with band energies (18 atoms, 36 k-points, bands at 10 k-points, spin-polarised): 2.3 min on 32 vCPUs (Intel Xeon).", "HSE06 single point (18 atoms, 36 k-points, spin-polarised): 69 s on 32 vCPUs (Intel Xeon).", "Together these used 1.8 vCPU-hours."]}}